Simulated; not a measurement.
{"formula": "CuGaCr4S8", "space_group": "F-43m", "property": "refractive index and optical absorption", "method": {"name": "r²SCAN by independent particles, moved to HSE06's gap, without excitons, local fields, phonons or spin–orbit coupling", "program": "dft", "known_error": "We have no test on magnets, and in our tests on 54 other crystals with direct gaps over 1.2 eV, it missed the refractive index measured below the gap by 3% on average."}, "notes": ["In a magnet one shift for all transitions is crude, and those within an ion's own shell, which colour many such crystals, are missing. Its magnetic order, with its orbitals, has less symmetry than the given structure, and so adds to any difference between polarisations. Domains, or warmth, would average that part out.", "HSE06 can open a false gap in a magnetic chalcogenide, pnictide or intermetallic compound of V, Cr, Fe, Co or Ni that is really a metal, or make a real gap far too wide: in one of our tests three times the measured one.", "The onsets share the error of HSE06's gap. In our tests on 44 magnetic insulators of 3d metals, HSE06 missed the measured gap, mostly an edge of absorption, by 0.7 eV on average, and was usually too wide.", "The remaining notes are on the crystal's structure and ground state.", "r²SCAN can choose the wrong magnetic order, or give one to a crystal that really has none."], "caution": "Some of these results are doubtful; see the notes after them.", "values": {"refractive_index_at_long_wavelengths": 2.98, "electronic_permittivity": 8.88, "refractive_index_at_589_nm": 3.56, "abbe_number": null, "onset_of_direct_absorption_at_1_per_μm_eV": 1.78, "onset_above_band_gap_eV": 0.15, "onset_of_direct_absorption_at_10_per_μm_eV": 2.45, "direct_absorption_at_589_nm_per_μm": 1.9, "efficiency_of_an_ideal_solar_cell_0.5_μm_thick_by_direct_absorption_percent": 24.1}, "structure": {"cell": {"a": 9.942}, "sites": [["Cu", "4a", 0, 0, 0], ["Ga", "4c", 0.25, 0.25, 0.25], ["Cr", "16e", 0.6283, 0.6283, 0.6283], ["S", "16e", 0.3831, 0.3831, 0.3831], ["S", "16e", 0.8669, 0.8669, 0.8669]], "relaxed_in": "r²SCAN", "starting_structure": "a calculated one from the Materials Project"}, "ground_state": {"method": "r²SCAN", "program": "dft", "energy_above_hull_meV_per_atom": 0, "magnetic_order": "antiferromagnetic"}, "notes_on_the_results": {"notes": ["Every transition is moved up by 0.67 eV, which makes the least direct gap 1.63 eV, as in HSE06. That is also its band gap.", "The transition across r²SCAN's least direct gap is weak: its Kane energy 2|p|²/m is 0.42 eV, as a mean over polarisations. That is summed over the 3 transitions within about 0.03 eV of the lowest. The first transition at that point whose mean Kane energy is 1 eV or more lies 1.67 eV higher.", "Some polarisation reaches 1 per μm at 1.65 eV, and at 2.08 eV all of them do, a spread of 0.43 eV.", "Up to 9 eV, the mean ε₂, smoothed, has peaks of 9.9 at 3.1 eV, 10 at 4.5 eV and 8.6 at 6.1 eV.", "Light of 589 nm lies above the direct gap, so the index there is the real part of a complex one, which we haven't tested and which can change fast with the wavelength. The mean index rises by 0.8456 from 656 to 486 nm, for an Abbe number of 3.0, which doesn't count, since the crystal absorbs at or near those wavelengths.", "Sunlight (AM1.5G) offers 24.6 mA/cm² above the band gap of 1.63 eV, of which a film 500 nm thick on a mirror, with no reflection at its front, absorbs 19.7. With only the radiative loss of a perfect absorber with that gap, a film's efficiency would be 24.1%.", "The order of its spins splits polarisations that the given structure makes alike, so the spread of the onsets is unsure, and the birefringence may owe something to that order.", "The remaining notes are on the crystal's structure and ground state.", "Without a U, the gap in r²SCAN of a compound with moments on an open d shell can be several times too narrow."]}, "run_times": {"this_property": ["HSE06 single point with band energies (28 atoms, 3×3×3 k-mesh, bands at 6 k-points, spin-polarised): 84 s on 32 vCPUs (AMD EPYC).", "r²SCAN single point with independent-particle optics, 2 runs (28 atoms, 108 k-points, spin-polarised): 1.8 min (1 k-point for the optics, 78 empty bands) and 24 min (138 empty bands) on 16 vCPUs (AMD EPYC).", "Together these used 7.5 vCPU-hours."]}}